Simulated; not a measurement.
{"formula": "Ti3GeO8", "space_group": "C222", "property": "point defect", "of": {"defect": "interstitial H"}, "method": {"name": "HSE06 supercell at one k-point, with the atoms held where r²SCAN left them after a search in PBEsol, and corrected for its size", "program": "VASP 6.6.1, with our DFT code for the band gap and the permittivities, and pydefect 0.10.1 for the correction", "known_error": "This sort of defect wasn't checked systematically, but donors' levels deeper than 0.1 eV were 0.3 eV from measured ones on average, and anion vacancies' 0.5 eV."}, "notes": ["Charges from +1 to −1 were calculated, in a supercell of 72 atoms whose images lie 9.6 Å apart. There, at one mean-value k-point, away from Γ, VASP relaxed eleven defect structures with PBEsol, and then, with r²SCAN, the best at each charge that the defect held. A relaxation stops, often at its first step in the second functional, once it is predicted to gain under 4 meV more in the first or 8 meV in the second, and that gain is counted. One that runs out of steps may have up to 50 meV left. The size correction (after Kumagai and Oba) uses a static permittivity of 21 to 34 by axis.", "Only its likeliest places were calculated, so a lower one may have been missed. Only the nearest neighbours are listed, so longer bonds may be left out.", "In such a compound of Ti, HSE06's gap may be too wide as well as too narrow, and the levels' depths err with it.", "The remaining notes are on the crystal's structure and ground state.", "The gap in r²SCAN is typically 20 to 30% too narrow, by our tests."], "structure": {"cell": {"a": 5.296, "b": 9.565, "c": 5.297}, "sites": [["Ti", "2a", 0, 0, 0], ["Ti", "4k", 0.25, 0.25, 0.7498], ["Ge", "2c", 0.5, 0, 0.5], ["O", "4g", 0, 0.2047, 0], ["O", "4h", 0, 0.301, 0.5], ["O", "8l", 0.2472, 0.4593, 0.7456]], "relaxed_in": "r²SCAN", "starting_structure": "a calculated one from the Alexandria database"}, "values": {"host_band_gap_eV": 3.96, "stable_charges": [1, 0], "further_charges_may_be_stable": true, "transition_levels": [{"charges": "+1/0", "above_valence_band_eV": 3.74, "below_conduction_band_eV": 0.23}]}, "ground_state": {"method": "r²SCAN", "program": "our DFT code", "energy_above_hull_meV_per_atom": 30, "magnetic_order": "none"}, "notes_on_the_results": {"notes": ["VASP then ran HSE06 on two of the defect's structures and on the perfect cell, with the atoms held. Those are the states that were stable in r²SCAN or might become so, and the hybrid hasn't tested any other charge. The valence-band top is the perfect cell's highest level, moved by r²SCAN's step from its k-point to the true top, and the gap of 4.0 eV is HSE06's by our DFT code.", "As the Fermi level rises through the gap, the defect's charge goes from +1 to 0. (+1/0) lies 3.74 eV above the valence-band top and 0.23 eV below the conduction-band bottom. No negative state was found to be stable in the gap (but no starting structure put a second electron into the first one's distortion).", "Counting from the valence-band top, the study from r²SCAN's energies, in the same gap, has (+1/0) at 3.70 eV. That study's energy at a charge of 0 isn't plain r²SCAN's, whose self-interaction tends to spread a carrier. The trapped electron's energy is taken from its orbital, as calculated in the same structure without that carrier.", "At a charge of +1, it has 1 O at 0.98 Å. At a charge of 0, with one unpaired electron and 77% of the atoms' spin on one Ti, it has 1 O at 0.98 Å."]}, "run_times": {"this_property": ["Our DFT code, r²SCAN single point (12 atoms, 72 k-points): 13 s on 4 vCPUs (Intel Xeon Platinum 8259CL).", "Our DFT code, HSE06 single point with band energies (12 atoms, 90 k-points, bands at 4 k-points): 68 s on 16 vCPUs (AMD EPYC).", "Our DFT code, r²SCAN single point with band energies (12 atoms, 162 k-points, bands at 4 k-points): 10 s on 4 vCPUs (AMD EPYC 9R45).", "Our DFT code, r²SCAN DFPT Γ-point phonons, permittivity and Born charges with their ground state (12 atoms, 5×5×5 k-mesh, further k-points of its own for the field's response): 3.0 min on 4 vCPUs (Intel Xeon Platinum 8488C).", "pydefect, finite-size charge corrections, 18 runs: 2 to 4 s each on 4 vCPUs, summing to 42 s.", "Its runs, timed or not, include those on the perfect crystal, and the semilocal search for the defect's structures."]}}